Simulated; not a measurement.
{"formula": "Zn5Al2", "space_group": "P4/mbm", "property": "relaxed structure and formation energy", "method": {"name": "r²SCAN", "program": "dft", "known_error": "On alloys and other crystals with few anions or none in our tests, it missed measured formation enthalpies by 0.05 eV per atom and volumes by 1.5% on average. Its competing phases and elements may have used any of our builds. Put on one zero, their energies agreed within 0.13 meV per atom in nine of ten, but about one magnetic run in fifty ended in another state."}, "notes": ["A learned potential took the relaxation's first steps, and DFT finished it. No distortion of lower symmetry was looked for, except any that an order of spins or orbitals brings, so the crystal may be unstable against one.", "The hull is built from a list of measured and predicted phases of these elements, in the same method. Most of those were relaxed by a learned potential and then loosely by DFT, which in a few left the potential's cell as it was.", "The states at the Fermi level are averaged over about 0.1 eV.", "A label such as Zn1 counts that element's sites, in the structure's order.", "The formation energy is relative to hcp Zn and fcc Al.", "Our list of phases has no other structure of this formula, so none was compared."], "structure": {"cell": {"a": 8.543, "c": 3.043}, "sites": [["Zn", "2c", 0, 0.5, 0.5], ["Zn", "8j", 0.0599, 0.2036, 0.5], ["Al", "4g", 0.1804, 0.6804, 0]], "relaxed_in": "r²SCAN", "before_relaxation": {"source": "a calculated one from the Alexandria database", "space_group": "P4/mbm", "cell": {"a": 8.864, "c": 2.945}, "sites": [["Zn", "2c", 0, 0.5, 0.5], ["Zn", "8j", 0.0603, 0.2037, 0.5], ["Al", "4g", 0.1809, 0.6809, 0]]}}, "values": {"formation_energy_eV_per_atom": 0.083, "energy_above_hull_meV_per_atom": 83, "cohesive_energy_eV_per_atom": 1.99, "band_gap_eV": 0.0, "states_at_fermi_level_per_eV_per_atom": 0.32, "unenhanced_sommerfeld_coefficient_mJ_per_K2_per_mol_of_atoms": 0.75, "density_g_per_cm3": 5.7, "volume_Å3_per_atom": 15.86, "magnetic_order": "none", "dimensions_of_bonding": 3, "is_polar": false, "nearest_neighbours_Å": {"Zn–Zn": 2.56, "Zn–Al": 2.66}, "neighbours": {"Zn1": "6 Zn (4 at 2.58 and 2 at 3.04 Å) and 4 Al at 2.66 Å", "Zn2": "6 Zn at 2.56 to 3.04 Å and 4 Al (2 at 2.70 and 2 at 2.74 Å)", "Al": "10 Zn (2 at 2.66, 4 at 2.70 and 4 at 2.74 Å) and 2 Al at 3.04 Å"}, "lowest_mixture_of_other_formulas": [{"formula": "Zn", "share_of_atoms": 0.714}, {"formula": "Al", "share_of_atoms": 0.286}], "energy_above_that_mixture_meV_per_atom": 83}, "notes_on_the_results": {"notes": ["No lower state came from starting with parallel spins."]}, "run_times": {"relaxation_and_ground_state": ["The learned potential PET-MAD, first guess at the structure, which DFT may not use (14 atoms): 11 s on 4 vCPUs (AMD EPYC).", "r²SCAN single point, 5 runs (14 atoms): from 12 s (40 k-points, spin-polarised) to 22 s (400 k-points) on 4 vCPUs, summing to 81 s.", "r²SCAN relaxation (14 atoms, 162 k-points, 7 steps): 14 s on 16 vCPUs (AMD EPYC).", "r²SCAN single point with band energies (14 atoms, 224 k-points, bands at 125 k-points): 10 s on 16 vCPUs (AMD EPYC).", "Together these used 13 vCPU-minutes."]}}